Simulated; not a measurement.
{"title": "Selective deposition: a molecule's loss from a full layer of CF₃COOH [trifluoroacetic acid] on bare W(110), by heat", "notation": "A star marks what is bound to the surface. Where an atom or a bond is called the face's, it may be the layer's.", "scope": "Only a few sorts of loss were searched, and “the by-product” is whatever leaves the layer. The molecule's going back as it came isn't among them. What a scission leaves on the metal wasn't followed further. No other isomer of what leaves was searched.", "series": [{"series": "Selective deposition: a molecule's loss from a layer of CF₃COOH [trifluoroacetic acid] on each surface, by heat", "what_changes": "the surface"}, {"series": "Selective deposition: a molecule's loss from a layer of each inhibitor on bare W(110), by heat", "what_changes": "the inhibitor"}], "method": {"slab": "The slab was cut from the bulk crystal, with 4 atomic layers. The lowest 2 are held at the bulk's places. Its pattern was then repeated in a wider cell. It carries a layer of C₂OF₃ and O from CF₃COOH, held by C–W and O–W bonds (CF₃COOH → C₂OF₃* + O* + ½ H₂), with 5 in the cell, or 3.4 per nm². Learned potentials proposed that packing, and it's full by our own criterion. For each sort of loss up to three molecules were tried, from the half that the potential finds better held (or the nearest pairs, for a disulfide), and the easiest is given. A weaker one may go sooner, and the last ones later. For this record DFT relaxed all but the 42 held atoms of the slab's 119 (W₈₄C₁₀O₁₀F₁₅), in a periodic cell of 12.94 by 12.94 Å at 118° (1.48 nm²) that is 25 Å high.", "dft": "Plane-wave PAW DFT, with a cutoff of 570 eV (around which the plane waves fade out), a 2×2 mesh of k-points shifted from Γ by 0.5 and 0.5 of a step, Gaussian smearing of 0.2 eV and a dipole correction. Structures were converged on r²SCAN+rVV10's own forces, to 0.03 eV/Å unless a doubt says otherwise, by our optimiser, in which a learned potential only chooses the next point. Each energy is then a single point with a search for lower electronic states, magnetic ones included. The values in optB88-vdW, rev-vdW-DF2 and RPBE are such single points on r²SCAN+rVV10's structures, and not those methods' own minima or saddles. RPBE has no dispersion term, so can put a state that dispersion binds, as it does a large adsorbed molecule, far too high.", "search_for_reactions": "The sorts of reaction were chosen by rule, from the molecule's groups and the face's sites. Each was searched with the potential PET-MAD (PET-MAD-S 1.6, learned from r²SCAN without spin), with D3(BJ) added, from many conformers at a few sites of each kind, by climbing from half-made bonds and by driving them. DFT followed the likeliest paths of the likeliest sorts, going by their tops and by how firmly their products are held. A product is its own path's, and a lower one may lie at another site. A saddle has a negative curvature in DFT, and was followed down on both sides. No barrier was searched for between the layer and a path's own start. A lower path, or another reaction altogether, may exist.", "warnings": "The optimiser's points go through the program's interface for dynamics, which can warn of a trajectory's energy whenever the search jumps to an unrelated structure. A real change of electronic state at a given structure shows against its single point, and is then listed as a doubt.", "states": "All of these are r²SCAN+rVV10's, unless a key names another method. An atom's number is its place in the cell, and a bonded neighbour is any atom within about 1.3 times the sum of the covalent radii, which at a saddle can be a mere contact. Energies count from the surface before the step, with any arriving gas far away. An imaginary wavenumber is from DFT's curvature along a direction that the optimiser's model gave, so its size is a lower limit. The dipole is the whole cell's, and is positive where its positive end is on top. Lists of vibrations hold the other atoms still, and so can give a smaller imaginary one. Positions are those of the molecule and the atoms that hold it, with the vacuum along +z."}, "known_errors": ["This method's transition states missed our check against measurements: r²SCAN+rVV10 put 18 of 19, mostly of small molecules on silicon and metals, lower against the gas than experiments do, and was off by 0.38 eV on average (76% of their mean size, or 3.7 decades in a rate at 250 °C), and rev-vdW-DF2 by 0.30 eV (59%). A second check judged r²SCAN+rVV10's mean errors by pass marks that we fixed beforehand. Its measurements are mostly of small molecules, and its desorptions mostly of weakly bound ones, near 200 K. The 55 free-energy barriers to desorption from metals were 22% off, mostly too high, which passes, but is no better than guessing one value for all (rev-vdW-DF2 was 30% off, mostly too low, and misses). Without Au and Ag r²SCAN+rVV10's error is 32%, which would miss. The 31 on bare oxides and graphite were 18% off, which passes (rev-vdW-DF2 was 29% off, and misses). The 20 prefactors of desorption were 1.5 decades off, mostly too high, which only just passes, but is no better than guessing one value for all. The 16 free-energy barriers to a first reaction on metals were 26% off, mostly too low, which misses (rev-vdW-DF2 was 26% off, mostly too low, and misses). The 14 free-energy barriers to a layer's decomposition on metals were 51% off, mostly too high, which misses, and is no better than guessing one value for all (rev-vdW-DF2 was 50% off, and misses). The worst was four times too high, in a perfect layer that left its fragments no free site, and 3 more layers gave no value. The 10 chances that a precursor reacts at a collision were 4.2 decades off, too high in 8, which misses, and is no better than guessing one value for all (rev-vdW-DF2 was 4.0 decades off, too high in 8, and misses). About half of those references are our estimates from the dose that saturates a face, whereas the calculation is for its best site. The 12 chances that H₂ or CH₄ reacts at a collision with a metal were 1.6 decades off, too high in 12, which passes (rev-vdW-DF2 was 1.0 decades off, too high in 10, and passes). The 43 full layers' densities were 27% off, which misses. On metals the outcome was right for 42 of 43 molecules that react on heating, and 18 of 27 that leave whole, which misses. Another 5 of its slowest cases hadn't ended. No rate was checked for a precursor of Mo, Ru or Hf, on a native oxide, or for any precursor on a layer.", "Outside the rates, energies are electronic ones, extrapolated to no smearing, with no zero-point, thermal or entropy terms and no spin–orbit coupling. They hold for this slab and coverage, and the slab's size wasn't varied for this case.", "The layer is one small, perfect patch, and its neighbours' rearranging adds noise to every energy. A molecule beside a gap, a step or an earlier loss may go much sooner. One that has made further bonds to the face or to its neighbours, which this layer leaves out, may go much later.", "These are calculated steps on ideal slabs, and no forecast of whether or where a film grows, even where the methods agree. A rule that we built on such steps called 22 of 50 published cases of selective deposition rightly (44%), where always saying “no selectivity” gets 25."], "doubts": ["An acid's layer on a metal may also decompose by C–O or C–F scission, which wasn't searched, and so may go far sooner than this.", "Some of these results are doubtful; see the notes after them."], "reactions": [{"sort": "C–C scission", "equation": "C₂F₃O* → CF₃* + CO*", "reacting_bonds": {"where_the_path's_search_began": "with the C brought to a W atom bonded to one C, one O and ten W, for the first molecule that was tried", "bonds_to_break": ["C86–C87"], "pairs_that_the_search_drew_together": ["C87–W68"]}, "outcome": "One saddle was found on the path.", "values": [{"quantity": "energy of the highest saddle, from the surface before it", "eV": {"r²SCAN+rVV10": 1.9, "optB88-vdW": 1.82, "rev-vdW-DF2": 1.81, "RPBE": 1.82}, "agreement": "The slab's 3 methods with dispersion agree on the sign, and span 0.09 eV, or 5% of r²SCAN+rVV10's value. RPBE, without dispersion, has the same sign as r²SCAN+rVV10."}, {"quantity": "reaction energy with all the products on the surface, from the surface before it", "eV": {"r²SCAN+rVV10": 1.11, "optB88-vdW": 1.1, "rev-vdW-DF2": 1.15, "RPBE": 1.17}, "agreement": "The slab's 3 methods with dispersion agree on the sign, and span 0.05 eV, or 5% of r²SCAN+rVV10's value. RPBE, without dispersion, has the same sign as r²SCAN+rVV10."}], "states": [{"state": "the path's start", "is": "a minimum", "energy_eV": 0.0, "lengths_Å": {"C86–C87": 1.53, "C87–W68": 3.16}}, {"state": "the saddle", "is": "a saddle", "energy_eV": 1.9, "lengths_Å": {"C86–C87": 2.14, "C87–W68": 2.61}, "imaginary_wavenumber_per_cm": 297, "bonded_neighbours_Å": {"W68": "O119 2.08, C86 2.30, C87 2.61, 10 W at 2.72 to 3.32", "C86": "O85 1.32, W73 2.02, W69 2.16, W68 2.30", "C87": "F89 1.33, F88 1.33, F90 1.35, W68 2.61"}, "bader_charges_e": {"W68": 0.68, "C86": -0.02, "C87": 1.78}, "work_function_eV": 6.02, "dipole_e_Å": -0.8}, {"state": "the path's end", "is": "a minimum", "energy_eV": 1.11, "lengths_Å": {"C86–C87": 2.91, "C87–W68": 2.25}, "bonded_neighbours_Å": {"W68": "O119 2.11, C87 2.25, 10 W at 2.70 to 3.38", "C86": "O85 1.23, W73 1.97, W69 2.20, W74 2.47", "C87": "F90 1.36, F88 1.36, F89 1.37, W68 2.25"}, "bader_charges_e": {"W68": 0.69, "C86": 0.18, "C87": 1.52}, "work_function_eV": 6.23, "dipole_e_Å": -0.98, "other_bonds_since_the_reactants": "W74–C86 formed, and W68–C86 and W74–O85 parted"}], "vibrations_at_its_top": {"method": "r²SCAN+rVV10, harmonic, with imaginary wavenumbers written as negative", "moving_atoms": "C2F2W", "zero_point_energy_less_the_reactants_eV": -0.06, "wavenumbers_per_cm": [1118, 1037, 956, 891, 636, 549, 424, 355, 325, 193, 162, 153, 134, 103, -242]}, "positions_Å": {"the saddle": "W68 5.04 2.17 12.90; W69 4.81 4.91 12.59; W73 7.54 3.28 12.59; O85 6.00 5.10 14.42; C86 6.16 3.88 13.93; C87 5.18 2.72 15.44; F88 6.32 2.50 16.10; F89 4.54 3.75 15.99; F90 4.40 1.64 15.63", "the path's end": "W68 5.01 2.12 12.94; W69 4.83 4.92 12.61; W73 7.44 3.35 12.69; W74 7.35 6.11 12.70; O85 5.69 5.01 14.78; C86 6.36 4.30 14.04; C87 4.61 2.26 15.15; F88 5.72 2.53 15.88; F89 3.68 3.19 15.52; F90 4.17 1.07 15.64"}}], "rates": {"about": "Rates are by transition-state theory, from each named method's energies on r²SCAN+rVV10's structures, with a value for each temperature. The spread is the range of the methods' logarithms. rev-vdW-DF2 and optB88-vdW are close kin, so their agreement shows little. Gases are ideal, with their translation, rigid rotation, symmetry number and spin. Calculated vibrations are r²SCAN+rVV10's harmonic ones, of the whole molecule and of the surface's light atoms that it engages. A small imaginary one counts as real, and any under 50 cm⁻¹ is raised to that. Estimated vibrations come from a rule of ours, which turns a gas's rigid motions into soft vibrations and is fitted to calculated ones, so their prefactors are only typical ones. On 919 calculated states, most of them outside that fit, it misses the free energy's thermal part by 12% on average (about 13-fold in a rate at 280 °C), and by far more with bulky ligands, so it's shifted to match a like calculated state where there is one. “At once” marks a constant over kT/h, about 10¹³ s⁻¹, where this theory fails and no spread is given. A reaction's rate is how fast an unreacted site is converted for good, if that were its only reaction. A product can fall back until its by-product leaves, or until a further step uses it up, which is assumed to take a second. Only the time that a site spends unreacted is counted, so a rate can exceed that step's. Tunnelling, other conformers and a weakly bound molecule's free gliding are left out, so the spread isn't the whole error. These are single steps on an ideal face, and not rates of growth.", "celsius": [150, 250, 350, 450], "reactions": [{"equation": "C₂F₃O* → CF₃* + CO*", "note": "By r²SCAN+rVV10 at 150 °C its product mostly falls back, so its rate rests on the assumed further step, and would be higher if that is quicker, as when its parts move apart on the metal or one of them desorbs.", "vibrations": "calculated and estimated", "over_its_transition_state": {"log10_prefactor_per_second_at_250_C": 13.3, "arrhenius_activation_energy_eV_at_250_C": {"r²SCAN+rVV10": 1.88, "rev-vdW-DF2": 1.78, "optB88-vdW": 1.79}, "log10_rate_constant_per_second": {"r²SCAN+rVV10": [-9.1, -4.8, -1.9, 0.2], "rev-vdW-DF2": [-7.9, -3.9, -1.1, 0.9], "optB88-vdW": [-8.0, -4.0, -1.2, 0.8], "spread": [1.2, 0.9, 0.8, 0.7]}}, "log10_reverse_rate_constant_per_second": {"r²SCAN+rVV10": [3.5, 5.4, 6.7, 7.7], "rev-vdW-DF2": [5.1, 6.7, 7.8, 8.6], "optB88-vdW": [4.4, 6.1, 7.3, 8.2], "spread": [1.6, 1.3, 1.1, 0.9]}, "log10_rate_of_first_reaching_its_product_per_site_per_second": {"r²SCAN+rVV10": [-9.1, -4.8, -1.9, 0.2], "rev-vdW-DF2": [-7.9, -3.9, -1.1, 0.9], "optB88-vdW": [-8.0, -4.0, -1.2, 0.8], "spread": [1.2, 0.9, 0.8, 0.7]}, "log10_rate_per_site_per_second": {"r²SCAN+rVV10": [-12.6, -10.2, -8.6, -7.4], "rev-vdW-DF2": [-13.0, -10.6, -8.9, -7.7], "optB88-vdW": [-12.5, -10.1, -8.5, -7.4], "spread": [0.5, 0.5, 0.4, 0.3]}}]}, "notes_on_the_results": {"doubts": ["In C₂F₃O* → CF₃* + CO* nothing was followed to the gas. Its products lie where the path ended, which may be far above their lowest places. So the molecule may decompose nearly as fast as it crosses that top."]}, "run_times": ["r²SCAN+rVV10 relaxation, with the learned potential PET-MAD choosing the steps, 2 runs (119 atoms): 239 to 1,332 s each on 16 vCPUs (AMD EPYC, Intel Xeon).", "r²SCAN+rVV10 single point, with a search for lower electronic states, 5 runs (119 atoms): 1,074 to 1,595 s each on 16 vCPUs (AMD EPYC, Intel Xeon).", "search for the step's paths with the learned potential PET-MAD and D3(BJ) (119 atoms): 1,636 s on 32 vCPUs (AMD EPYC).", "r²SCAN+rVV10 search for saddles and their ends in the DFT code, with the learned potential PET-MAD choosing the steps (119 atoms): 2,993 s on 16 vCPUs (AMD EPYC).", "rev-vdW-DF2 single point, with a search for lower electronic states (119 atoms): 997 s on 16 vCPUs (Intel Xeon).", "optB88-vdW single point, with a search for lower electronic states (119 atoms): 923 s on 16 vCPUs (Intel Xeon).", "RPBE single point, with a search for lower electronic states (119 atoms): 490 s on 16 vCPUs (AMD EPYC).", "rev-vdW-DF2 single points on 2 structures in the DFT code, with a search for lower electronic states (119 atoms): 1,220 s on 16 vCPUs (AMD EPYC).", "optB88-vdW single points on 2 structures in the DFT code, with a search for lower electronic states (119 atoms): 2,523 s on 16 vCPUs (AMD EPYC).", "RPBE single points on 2 structures in the DFT code, with a search for lower electronic states (119 atoms): 1,178 s on 16 vCPUs (AMD EPYC).", "r²SCAN+rVV10 force constants by finite differences in the DFT code, 2 runs (119 atoms): 1,389 to 3,044 s each on 16 vCPUs (AMD EPYC, Intel Xeon)."]}